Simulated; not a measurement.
{"guest": "O", "face": "NiAl(100)", "about": "O in place of Al, from the face inwards. That bears on whether it gathers at the face of a growing film of NiAl, or is buried in it. The face was cut from the crystal with a = 2.88 Å, with Al outermost.", "method": "Plane-wave PAW DFT in VASP 6.6.1, with its usual datasets at 450 eV. rev-vdW-DF2 made the structures, from the proposals of the learned potential PET-MAD. RPBE, BEEF-vdW and r²SCAN+rVV10 are single points on those, with all lengths scaled to each one's own lattice. The face is an ideal one, in a small cell with no other defect, and energies are electronic unless they say otherwise. The slab is Al40Ni32, 11.5 Å thick with its lowest 24 atoms held, in a cell of 0.66 nm² by 25 Å. Its k-mesh is 3×3 for structures and 4×4 shifted for energies, which are extrapolated from a Gaussian smearing of 0.2 eV, and have a dipole correction. The slab's runs have no spin, and each state was tested for a magnet from one start in rev-vdW-DF2. Against rev-vdW-DF2's, lengths are +1.3% in RPBE, +0.7% in BEEF-vdW, -0.7% in r²SCAN+rVV10. The guest is counted from H2O less H2, in the gas, and the atom that it replaces from solid Al, which needn't be in equilibrium with this compound.", "search": "One Al atom was replaced in each of 3 of its planes. At each site, PET-MAD relaxed 32 starts up to 1.5 Å off the site, and DFT the lowest one or two that stayed within 2.4 Å of it and left the other atoms on theirs. Any structure in which whole planes of the film had slid was set aside, even if lower, since these values are for the unfaulted film. The guest may be lower between the atoms, on top of the face, or where a neighbour has filled the site, none of which is sought here, and nor is any barrier.", "known_errors": ["Our check against measurements, mostly quoted ones, had only lone atoms in pure metals, with no halogen and only two on a lattice site. It added the interstitials' zero-point energies. For the deepest H's energy against the enthalpy of solution in the bulk, in 14 cases (H), rev-vdW-DF2 was off by a mean 0.11 eV (24% of their mean size), and by 21% in the changes between them, which met our mark. The first figure is 42% in RPBE, 52% in BEEF-vdW and 23% in r²SCAN+rVV10. For the face's state against the deepest, beside the enthalpy of segregation, in 15 cases (C, S, Si and H), rev-vdW-DF2 was off by a mean 0.29 eV (23% of their mean size), and by 56% in the changes between them, which missed our mark. The first figure is 25% in RPBE, 25% in BEEF-vdW and 30% in r²SCAN+rVV10. Those on a lattice site were off by 0.70 eV (50%) and 0.75 eV (79%), against measurements that we had marked beforehand as weak.", "In random samples, the differences between a case's states and tops moved by a mean 0.01 eV (1% of their mean size) and at most 0.10 eV, in 174 cases, with two more k-points each way in rev-vdW-DF2. Lone atoms' formation energies then moved by a mean 0.01 eV (1% of their mean size) and at most 0.14 eV, in 171 cases. The Bader charges' grid wasn't tested.", "Our DFT code, a second code with its own datasets, differed on the energies between states and tops by a mean 0.02 eV (1% of their mean size) and at most 0.14 eV, in 122 cases, and in r²SCAN+rVV10 by a mean 0.02 eV (1% of their mean size) and at most 0.15 eV, in 122 cases. It didn't repeat the formation energies.", "On lattice sites, a larger slab moved those differences in rev-vdW-DF2 by a mean 0.11 eV (13% of their mean size) and at most 0.53 eV, in 18 cases, and the formation energies by a mean 0.09 eV (5% of their mean size) and at most 0.59 eV, in 20 cases.", "Between the atoms, a larger slab moved those differences in rev-vdW-DF2 by a mean 0.08 eV (4% of their mean size) and at most 0.37 eV, in 9 cases, and the formation energies by a mean 0.05 eV (4% of their mean size) and at most 0.20 eV, in 9 cases.", "With three times the starts, on the same potential, 1 of 119 states and 1 of 15 tops were new or over 0.05 eV lower."], "sites": [{"site_under_the_outermost_atoms_Å": 0.0, "the_guest_lies": "beside or over the vacancy, rather than in it", "formation_energy_eV": {"rev-vdW-DF2": 1.02, "RPBE": 1.38, "BEEF-vdW": 1.08, "r²SCAN+rVV10": 1.27, "range": "0.36 eV, 30% of their mean size", "signs": "agree"}, "energy_over_that_at_5.7_Å_eV": {"rev-vdW-DF2": -2.56, "RPBE": -2.61, "BEEF-vdW": -2.7, "r²SCAN+rVV10": -2.66, "range": "0.14 eV, 5% of their mean size", "signs": "agree"}, "in_rev-vdW-DF2": {"move_off_the_site_Å": 1.35, "height_over_the_clean_face's_outermost_atoms_Å": 0.11, "nearest_neighbours_Å": {"Al": [1.74], "Ni": [2.05, 2.05]}, "bader_charge_e": -1.29, "largest_move_of_a_film_atom_Å": 0.25, "it_and_its_neighbours_Å": "O 0.00 0.00 0.11; Al 1.23 1.23 0.12; Ni -0.93 1.03 -1.40; Ni 1.03 -0.93 -1.40"}}, {"site_under_the_outermost_atoms_Å": 2.9, "the_guest_lies": "beside or over the vacancy, rather than in it", "formation_energy_eV": {"rev-vdW-DF2": 2.14, "RPBE": 2.69, "BEEF-vdW": 2.48, "r²SCAN+rVV10": 2.67, "range": "0.55 eV, 22% of their mean size", "signs": "agree"}, "energy_over_that_at_5.7_Å_eV": {"rev-vdW-DF2": -1.44, "RPBE": -1.3, "BEEF-vdW": -1.3, "r²SCAN+rVV10": -1.26, "range": "0.18 eV, 14% of their mean size", "signs": "agree"}, "in_rev-vdW-DF2": {"move_off_the_site_Å": 1.57, "height_over_the_clean_face's_outermost_atoms_Å": -2.48, "nearest_neighbours_Å": {"Al": [1.87, 1.97, 1.97], "Ni": [2.07, 2.13]}, "bader_charge_e": -1.59, "largest_move_of_a_film_atom_Å": 1.13, "it_and_its_neighbours_Å": "O 0.00 0.00 -2.48; Al 0.00 -1.25 -1.09; Al -1.90 0.42 -2.78; Al 1.90 0.42 -2.78; Ni 0.00 0.57 -4.48; Ni 0.00 1.24 -0.75"}}, {"site_under_the_outermost_atoms_Å": 5.7, "the_guest_lies": "beside or over the vacancy, rather than in it", "formation_energy_eV": {"rev-vdW-DF2": 3.58, "RPBE": 3.99, "BEEF-vdW": 3.78, "r²SCAN+rVV10": 3.93, "range": "0.41 eV, 11% of their mean size", "signs": "agree"}, "in_rev-vdW-DF2": {"move_off_the_site_Å": 1.25, "height_over_the_clean_face's_outermost_atoms_Å": -5.71, "nearest_neighbours_Å": {"Al": [1.79], "Ni": [2.09, 2.09, 2.09, 2.09]}, "bader_charge_e": -1.26, "largest_move_of_a_film_atom_Å": 0.16, "it_and_its_neighbours_Å": "O 0.00 0.00 -5.71; Al -1.26 -1.27 -5.71; Ni -1.16 0.94 -4.25; Ni 0.95 -1.16 -4.25; Ni -1.16 0.94 -7.17; Ni 0.95 -1.16 -7.17"}}], "doubts": ["Some of these results are doubtful; see the notes after them."], "notes_on_the_results": {"doubts": ["The clean slab may be a magnet, as its test with spin gave no usable energy.", "The state at 0.0 Å isn't the lowest that was found. A structure with the guest over 2.4 Å from the site lies 1.95 eV lower, in rev-vdW-DF2 on the structures' mesh, and such structures weren't sought for themselves.", "The state at 2.9 Å may be a magnet, as its test with spin gave no usable energy.", "The state at 2.9 Å isn't the lowest that was found. A structure with one of the film's atoms moved by over 1.5 Å lies 0.89 eV lower, in rev-vdW-DF2 on the structures' mesh, and such structures weren't sought for themselves."]}, "run_times": ["rev-vdW-DF2 single points on a crystal at several volumes in VASP, 2 runs (1 to 2 atoms): 364 to 381 s each on 16 vCPUs (AMD EPYC).", "RPBE single points on a crystal at several volumes in VASP, 2 runs (1 to 2 atoms): 19 to 28 s each on 16 vCPUs (AMD EPYC).", "BEEF-vdW single points on a crystal at several volumes in VASP, 2 runs (1 to 2 atoms): 347 to 385 s each on 16 vCPUs (AMD EPYC).", "r²SCAN+rVV10 single points on a crystal at several volumes in VASP, 2 runs (1 to 2 atoms): 86 to 100 s each on 16 vCPUs (AMD EPYC).", "a search with the learned potential PET-MAD, 4 runs (72 atoms): 48 to 119 s each on 16 vCPUs (Intel Xeon).", "rev-vdW-DF2 relaxation of a slab in VASP, with the learned potential PET-MAD choosing the steps, 9 runs (72 atoms): 341 to 1,021 s each on 16 vCPUs (AMD EPYC, Intel Xeon).", "rev-vdW-DF2 single point on a slab in VASP, with Bader's charges by critic2, 5 runs (72 atoms): 390 to 536 s each on 16 vCPUs (AMD EPYC, Intel Xeon).", "RPBE, BEEF-vdW and r²SCAN+rVV10 single points on a slab in VASP, 4 runs (72 atoms): 1,791 to 2,793 s each on 16 vCPUs (AMD EPYC, Intel Xeon).", "rev-vdW-DF2 test for spin in VASP, 4 runs (72 atoms): 4,694 to 8,611 s each on 16 vCPUs (AMD EPYC, Intel Xeon).", "rev-vdW-DF2 relaxation of a molecule, and its single points in four functionals, in VASP, 2 runs (2 to 3 atoms): 132 to 209 s each on 16 vCPUs (AMD EPYC)."]}